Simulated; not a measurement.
{"formula": "Sr2NCl", "space_group": "R-3m", "property": "electronic permittivity and Born charges", "method": {"name": "HSE06 perturbation theory, with the ions held, on the structure from r²SCAN", "program": "dft", "known_error": "In our tests of HSE06 on 19 crystals without moments, the electronic permittivity was typically 2% from the measured one, and at worst 35% too low."}, "notes": ["The indices and the reflectance, at normal incidence, hold well below the gap and above the vibrations, and the polarisability is by Clausius and Mossotti's relation. A single permittivity is a mean over directions, and the single index and the reflectance follow from the mean electronic permittivity. The principal indices are listed lowest first, and the birefringence is their spread.", "Tensors have x along a and y in the plane of a and b, and a Born tensor is that of the atom at its site's listed position, with a row for each direction of the field.", "The structure's stability wasn't tested in HSE06.", "The remaining notes are on the crystal's structure and ground state.", "The gap in r²SCAN is typically 20 to 30% too narrow, by our tests."], "values": {"electronic_permittivity": 4.1, "refractive_index": 2.02, "principal_refractive_indices": [1.97, 2.05, 2.05], "birefringence": 0.081, "reflectance_below_the_gap": 0.115, "electronic_polarisability_Å3_per_formula_unit": 11.2, "electronic_permittivity_tensor": [[4.2, 0, 0], [0, 4.2, 0], [0, 0, 3.88]], "born_charges_e": [{"site": "Sr", "mean": 2.21, "tensor": [[2.32, 0, 0], [0, 2.32, 0], [0, 0, 2.0]]}, {"site": "N", "mean": -2.98, "tensor": [[-3.39, 0, 0], [0, -3.39, 0], [0, 0, -2.16]]}, {"site": "Cl", "mean": -1.45, "tensor": [[-1.25, 0, 0], [0, -1.25, 0], [0, 0, -1.83]]}]}, "structure": {"cell": {"a": 3.889, "c": 21.106}, "sites": [["Sr", "6c", 0, 0, 0.2698], ["N", "3a", 0, 0, 0], ["Cl", "3b", 0, 0, 0.5]], "relaxed_in": "r²SCAN", "starting_structure": "a measured one from the Crystallography Open Database"}, "ground_state": {"method": "r²SCAN", "program": "dft", "energy_above_hull_meV_per_atom": 0, "magnetic_order": "none"}, "run_times": {"this_property": ["HSE06 single point (4 atoms, 49 k-points): 4 s on 16 vCPUs (AMD EPYC).", "HSE06 DFPT permittivity and Born charges with their ground state (4 atoms, 49 k-points, 64-point k-mesh for the field's response in a reduced basis, 576-point k-mesh for the sum of the electric susceptibility, 3×3×3 k-mesh for the exact exchange in that response): 4.1 min on 32 vCPUs (AMD EPYC).", "Together these used 2.2 vCPU-hours."]}}